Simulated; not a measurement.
{"formula": "Na2ZnO2", "space_group": "P2_1/c", "property": "band gap under pressure", "method": {"name": "r²SCAN, from cells of slightly less and more volume with the shape and atoms relaxed, at 0 K", "program": "dft", "known_error": "In our tests of r²SCAN on nine mostly stiff crystals without moments, the gap's dE/d ln V was on average 1.0 eV from the measured one and its dE/dP 7 meV per GPa, though a soft crystal's error per GPa can be many times that."}, "notes": ["The remaining notes are on the crystal's structure and ground state.", "The gap of an oxide of Zn, Cd, In or tetravalent Sn in r²SCAN is often half the real one."], "caution": "The crystal's structure or ground state is in some doubt; see the notes after the results.", "values": {"gap_slope_with_pressure_meV_per_GPa": 38.1, "gap_slope_with_log_volume_eV": -2.55, "least_direct_gap_slope_with_log_volume_eV": -2.55, "hydrostatic_bulk_modulus_GPa": 66.9}, "structure": {"cell": {"a": 7.701, "b": 5.951, "c": 5.67, "beta": 95.09}, "sites": [["Na", "4e", 0.0271, 0.2422, 0.0082], ["Na", "4e", 0.3256, 0.6472, 0.9333], ["Zn", "4e", 0.3647, 0.108, 0.8566], ["O", "4e", 0.1489, 0.5345, 0.2529], ["O", "4e", 0.4395, 0.1208, 0.2017]], "relaxed_in": "r²SCAN", "starting_structure": "a calculated one from the Materials Project"}, "ground_state": {"method": "r²SCAN", "program": "dft", "energy_above_hull_meV_per_atom": 0, "band_gap_eV": 2.05, "magnetic_order": "none"}, "notes_on_the_results": {"notes": ["With 2% less and more volume (steps of 0.02 in ln V), and the shape and atoms relaxed, the pressure changes by +1.40 and −1.28 GPa, which is a bulk modulus of 66.9 GPa. Each 1% of volume changes a by 0.44%, b by 0.25% and c by 0.31%, and the angles too.", "The r²SCAN gap changes by +51 meV when squeezed and by −51 meV when stretched, so dE/d ln V is −2.55 eV and dE/dP is 38.1 meV per GPa.", "The gap stays direct, so the least direct gap has nearly the same slope.", "The remaining notes are on the crystal's structure and ground state.", "Learned potentials relaxed some other structures of this formula and put them higher, and DFT didn't calculate them, so one may still be lower."]}, "run_times": {"this_property": ["r²SCAN relaxation in a fixed cell, 7 runs (20 atoms, 160 k-points): from 13 s (1 step) to 23 s (5 steps) on 16 vCPUs (AMD EPYC), summing to 2.1 min.", "r²SCAN single point with band energies, 3 runs (20 atoms, 36 k-points, bands at 59 k-points): 8 to 10 s each on 16 vCPUs (AMD EPYC), summing to 27 s.", "Together these used 42 vCPU-minutes."]}}